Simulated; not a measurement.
{"formula": "TiVSb", "space_group": "Pmmn", "property": "plasma frequency and Fermi velocity", "method": {"name": "r²SCAN", "program": "The DFT code and BoltzTraP2 26.3.1", "known_error": "In our tests on 28 metals, its plasma frequencies missed the measured ones by 13% in the median and were mostly too high, most of all in the magnets Fe and FeSn, at 1.7 and 2.6 times the measured."}, "notes": ["BoltzTraP2 interpolated the bands from 332 irreducible k-points. The sums over the Fermi surface are at 300 K, without spin–orbit coupling. The plasma frequency is Drude's, unscreened. All electrons are taken to have one mean free path λ, which isn't calculated. Correlations that make electrons heavier are left out.", "These are the figures of the magnetic order that is given, and can change much with that order.", "The remaining notes are on the crystal's structure and ground state.", "r²SCAN's large moments on V made several metals' volumes over 5% too large in our tests."], "caution": "The crystal's structure or ground state is in some doubt; see the notes after the results.", "structure": {"origin_choice": 2, "cell": {"a": 3.607, "b": 4.18, "c": 7.129}, "sites": [["Ti", "2a", 0.25, 0.25, 0.1644], ["V", "2b", 0.25, 0.75, 0.5168], ["Sb", "2a", 0.25, 0.25, 0.7743]], "relaxed_in": "r²SCAN", "starting_structure": "a calculated one from the Alexandria database"}, "values": {"plasma_frequency_eV": 1.49, "rms_fermi_velocity_1e5_m_per_s": 1.92, "resistivity_times_mean_free_path_1e-16_ohm_m2": 46.2, "lowest_plasma_frequency_eV": 1.27, "highest_plasma_frequency_eV": 1.67, "resistivity_times_mean_free_path_along_best_axis_1e-16_ohm_m2": 35.8, "resistivity_times_mean_free_path_along_worst_axis_1e-16_ohm_m2": 69.8}, "ground_state": {"method": "r²SCAN", "program": "dft", "energy_above_hull_meV_per_atom": 20, "magnetic_order": "antiferromagnetic"}, "notes_on_the_results": {"notes": ["The plasma frequency is 1.67 eV along a, 1.51 along b and 1.27 along c, with a root mean square of 1.49. On their own k-mesh, these sums have 0.41 states per eV and atom at the Fermi level.", "The resistivity times λ is 35.8 × 10⁻¹⁶ Ω m² along a, 44.0 along b and 69.8 along c, with a harmonic mean of 46.2.", "The remaining notes are on the crystal's structure and ground state.", "Only some starts reach its moments, and DFT often gives such a metal moments that the real one lacks, so this one's may not be real."]}, "run_times": {"this_property": ["r²SCAN single point with band energies, 3 runs (6 atoms, 800 k-points, spin-polarised): from 17 s (bands at 320 k-points) to 24 s (bands at 332 k-points) on 16 vCPUs (AMD EPYC), summing to 59 s.", "BoltzTraP2, band interpolation and Boltzmann transport, 2 runs (6 atoms, 10 bands): 3 s (132 irreducible k-points) and 4 s (332 irreducible k-points) on 4 vCPUs (AMD EPYC).", "Together these used 16 vCPU-minutes."]}}